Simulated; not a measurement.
{"formula": "Sr3PaPu2N6", "space_group": "C2/m", "property": "band gap", "method": {"name": "HSE06, without phonons or spin–orbit coupling", "program": "The DFT code, with its own PAW data", "known_error": "We have no test on such magnets, and in our tests on four magnetic dioxides of actinides HSE06 missed the measured gap by 0.3 eV on average."}, "notes": ["HSE06 with spin–orbit coupling isn't set up here for magnets.", "Spin–orbit coupling, which is left out, splits a partly filled f shell, and may change this gap markedly.", "The remaining notes are on the crystal's structure and ground state.", "Few compounds of Pa have been made, so a missing competing phase is likelier than usual.", "A partly filled 5f shell has several states in r²SCAN, and a calculation can end in one that is up to 0.1 eV per atom above the lowest, with another gap and another ranking of the magnetic orders. In our tests, r²SCAN's volumes for metals with moments on plutonium ran from 6% too small to 10% too large.", "The ground state's moments on plutonium are the spins alone, without the orbital moments that spin–orbit coupling brings. The real moments on plutonium, and their order, may be quite different, and in many such metals they vanish.", "DFT can miss strong correlation in the 5f bands of protactinium and plutonium, so the real states at the Fermi level may be quite different.", "r²SCAN can give a metal moments that are too large, or that the real one lacks, and can choose the wrong order."], "structure": {"cell": {"a": 6.241, "b": 10.804, "c": 6.323, "beta": 108.81}, "sites": [["Sr", "2a", 0, 0, 0], ["Sr", "4g", 0, 0.3323, 0], ["Pa", "2d", 0, 0.5, 0.5], ["Pu", "4h", 0, 0.1663, 0.5], ["N", "4i", 0.252, 0, 0.7072], ["N", "8j", 0.2304, 0.338, 0.7029]], "relaxed_in": "r²SCAN", "starting_structure": "a calculated one from the Alexandria database"}, "values": {"band_gap_eV": 0.59, "gap_type": null, "least_direct_gap_eV": null, "band_gap_with_spin_orbit_eV": null}, "ground_state": {"method": "r²SCAN", "program": "dft", "energy_above_hull_meV_per_atom": 12, "band_gap_eV": 0.0, "band_gap_with_spin_orbit_eV": 0.0, "magnetic_order": "ferromagnetic"}, "notes_on_the_results": {"notes": ["By itself the majority spin has a gap of 0.59 eV, and the minority spin one of 2.30.", "The band edges were sought over the whole zone, but the least direct gap wasn't.", "HSE06's state is the lowest that the DFT code found in a search among other orbitals, spin states and valences, in the ground state's cell and magnetic order.", "It lies 10 meV per atom below the state that HSE06 reaches without a search, which over the whole zone has no gap, or one under 0.05 eV.", "Atoms of Pu whose moments are alike in size in r²SCAN, at about 4.03 μB, have from 4.08 to 4.51 μB in it.", "Its electrons have less symmetry than the structure, which wasn't relaxed in that state.", "A distortion would probably widen the gap.", "The search can miss a lower state, and doesn't try orders of the charges or orbitals that need a larger cell.", "The gap is from a k-mesh of 84 points, and changes by under 1% on one of 240.", "The structure was relaxed as a metal's, since r²SCAN leaves it no gap."]}, "run_times": {"this_property": ["HSE06 single point (12 atoms, 84 k-points, spin-polarised): 4.2 min on 16 vCPUs (Intel Xeon).", "HSE06 search for a lower state of the electrons (12 atoms, 84 k-points, spin-polarised): 41 min on 16 vCPUs (Intel Xeon).", "HSE06 single point with a search for the band edges (12 atoms, 84 k-points, spin-polarised): 5.0 min on 16 vCPUs (Intel Xeon).", "HSE06 single point with a search for the band edges, on a denser k-mesh (12 atoms, 240 k-points, spin-polarised): 9.8 min on 16 vCPUs (Intel Xeon).", "HSE06 single point, repeated for the band edges of the state without a search (12 atoms, 84 k-points, spin-polarised): 90 s on 16 vCPUs (Intel Xeon).", "HSE06 single point for the band edges of the state without a search (12 atoms, 84 k-points, spin-polarised): 43 s on 16 vCPUs (Intel Xeon).", "Together these used 17 vCPU-hours."]}}